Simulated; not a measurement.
{"formula": "K3WO(SH)S3", "space_group": "Pmn2_1", "property": "surface energy and band edges", "of": {"face": "(1 0 1)", "terminations": ["half a plane of O, with S at 0.89 Å beneath it as cut", "half a plane of O, with K at 1.78 Å beneath it as cut"]}, "method": {"name": "r²SCAN+rVV10 on a slab", "program": "dft"}, "notes": ["The cut leaves half of one plane on each side, and a face that ends in a whole plane can have very different values.", "The cut breaks 10.1 K–S (3.22 to 3.69 Å), 3.8 K–O (2.69 to 2.77 Å) and 1.3 W–O (1.75 Å) bonds per nm², for the two new faces together.", "The slab's two sides differ, so its energy and stress are their means, and any pair of numbers is in the order of the terminations.", "The slab is bare and stoichiometric. A learned potential (PET-OMat) chose its cut.", "The values leave out spin–orbit coupling.", "The remaining notes are on the crystal's structure and ground state.", "The gap in r²SCAN+rVV10 is typically 20 to 30% too narrow, by our tests."], "caution": "Some of these results are doubtful; see the notes after them.", "values": {"mean_surface_energy_J_per_m2": null, "ionisation_energy_eV": null, "electron_affinity_eV": null}, "structure": {"cell": {"a": 9.514, "b": 6.338, "c": 8.037}, "sites": [["K", "2a", 0, -0.0006, 0], ["K", "4b", 0.2285, 0.6079, 0.2557], ["W", "2a", 0, 0.9968, 0.51], ["O", "2a", 0, 0.8681, 0.3176], ["H", "2a", 0, 0.5911, 0.8243], ["S", "2a", 0, 0.3424, 0.4767], ["S", "2a", 0, 0.4964, 0.9744], ["S", "4b", 0.1888, 0.8999, 0.6507]], "relaxed_in": "r²SCAN+rVV10", "starting_structure": "a calculated one from the Materials Project", "slab": {"atoms": 120, "thickness_A": 18.4, "surface_cell": {"a": 6.34, "b": 24.91, "gamma": 90.0}}}, "ground_state": {"method": "r²SCAN+rVV10", "program": "dft", "energy_above_hull_meV_per_atom": 0, "magnetic_order": "none"}, "notes_on_the_results": {"notes": ["As cut, the slab has an electric field inside, from a polar cut or from charge that passes between its sides, and it wasn't relaxed. Another termination of this face needn't have one. Such a field tilts a slab's levels, and makes its energy depend on its thickness. So its figures are unreliable, and none is given as a value."], "on_the_method": {"known_error": "None applies, since it gives no value."}}, "run_times": {"this_property": ["The learned potential PET-OMat, first guess at the structure, which DFT may not use (20 atoms): 14 s on 4 vCPUs (AMD EPYC).", "The learned potential PET-OMat, screening and relaxations of candidate slabs, 2 runs (at most 128 atoms): 1.9 min (1 face) and 6.6 min (13 faces) on 16 vCPUs.", "r²SCAN+rVV10 single point, 7 runs: from 17 s (40 atoms, 16 k-points) to 8.6 min (120 atoms, 27 k-points, cell with vacuum) on 16 vCPUs (AMD EPYC), summing to 15 min.", "r²SCAN+rVV10 single point (20 atoms, 36 k-points): 17 s on 4 vCPUs (AMD EPYC).", "r²SCAN+rVV10 single point with band energies, 2 runs (20 atoms, bands at 1 k-point): 14 s (16 k-points) and 15 s (24 k-points) on 4 vCPUs (AMD EPYC).", "HSE06 single point with band energies (20 atoms, 24 k-points, bands at 1 k-point): 23 s on 16 vCPUs (AMD EPYC).", "Together these used 6.5 vCPU-hours.", "These runs were for 2 cuts of its faces together."]}}